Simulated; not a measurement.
{"series": "SiHBr2* → SiBr2* + H*, on the clean faces of conductors", "what_changes": "the face", "about": "These values are gathered from the members' own records, and the series may have further members that aren't given here. A pair of members is compared in the methods that have both. The methods disagree on it if two put it in opposite orders, each by more than any stated margin, and it's otherwise too close to tell if one is within that margin. Signs are counted likewise. A percentage is null where the mean size is within the margin. Agreement between methods doesn't show that they're right.", "quantities": [{"quantity": "the reaction's energy, in eV", "methods_and_checks": ["Plane-wave PAW DFT. rev-vdW-DF2 made the structures and vibrations, from starts that learned potentials proposed, and r²SCAN+rVV10, optB88-vdW and RPBE are single points on those structures. optB88-vdW is close kin to rev-vdW-DF2, so their agreement shows little, and RPBE has no dispersion, so it binds large fragments too weakly. A star marks what is adsorbed. Each fragment is alone in its cell on a clean face, where a film that grows is crowded and rough. Energies are electronic, with no zero-point energy unless they say so. Against 9 binding energies of H, O and small molecules on Ru, Rh and Ir, derived from measurements, the mean absolute error was 0.33 eV (29% of the mean size) in rev-vdW-DF2, 0.49 (43%) in r²SCAN+rVV10, 0.33 (29%) in optB88-vdW and 0.29 (25%) in RPBE. In rev-vdW-DF2, all of them were too strong. RPBE's error is mostly that of NH₃ and two alkanes, which it binds too weakly or not at all. In rev-vdW-DF2, 7 differences between them of over 0.2 eV (0.61 on average) were 25% off, and 100% had the right sign. So rev-vdW-DF2 missed our pass mark (0.2 eV and 25%, with differences under 50% off and 85% right in sign). Trends between faces are barely tested. No measured case had a halogen, a precursor or a large ligand, or was on Mo or a compound."], "members": [{"member": "C49-TiSi₂(021)", "rev-vdW-DF2": -0.24, "r²SCAN+rVV10": -0.35, "optB88-vdW": -0.2, "RPBE": -0.29}, {"member": "C54-TiSi₂(111)", "rev-vdW-DF2": -0.11, "r²SCAN+rVV10": -0.14, "optB88-vdW": -0.07, "RPBE": -0.06}, {"member": "HfSi(210)", "rev-vdW-DF2": 0.12, "r²SCAN+rVV10": 0.21, "optB88-vdW": 0.2, "RPBE": 0.25}, {"member": "Mo(111)", "rev-vdW-DF2": -0.37, "r²SCAN+rVV10": -0.32, "optB88-vdW": -0.37, "RPBE": -0.34}, {"member": "Mo₃Si(110)", "rev-vdW-DF2": 0.2, "r²SCAN+rVV10": 0.12, "optB88-vdW": 0.29, "RPBE": 0.11}, {"member": "Mo₅Si₃(110)", "rev-vdW-DF2": -0.14, "r²SCAN+rVV10": -0.14, "optB88-vdW": -0.14, "RPBE": -0.12}, {"member": "NbSi₂(10-12)", "rev-vdW-DF2": -0.24, "r²SCAN+rVV10": -0.34, "optB88-vdW": -0.24, "RPBE": -0.18}, {"member": "ScSi(010)", "rev-vdW-DF2": -0.34, "r²SCAN+rVV10": -0.3, "optB88-vdW": -0.35, "RPBE": -0.2}, {"member": "TaSi₂(10-12)", "rev-vdW-DF2": -0.12, "r²SCAN+rVV10": -0.1, "optB88-vdW": -0.11, "RPBE": -0.08}, {"member": "TiSi(210)", "rev-vdW-DF2": 0.06, "r²SCAN+rVV10": 0.14, "optB88-vdW": 0.12, "RPBE": 0.17}, {"member": "ZrSi₂(021)", "rev-vdW-DF2": -0.41, "r²SCAN+rVV10": -0.49, "optB88-vdW": -0.34, "RPBE": -0.4}, {"member": "hexagonal MoSi₂(10-11)", "note": "SiHBr2* moves an atom of the slab by 0.83 Å, so it doesn't simply lie on the face as that was cut. SiHBr2* is 0.14 eV higher in rev-vdW-DF2 in the lowest pose found with no bond past the usual limit.", "rev-vdW-DF2": -0.45, "r²SCAN+rVV10": -0.46, "optB88-vdW": -0.51, "RPBE": -0.62}, {"member": "tetragonal MoSi₂(110)", "rev-vdW-DF2": -0.02, "r²SCAN+rVV10": 0.05, "optB88-vdW": -0.02, "RPBE": 0.0}, {"member": "tetragonal MoSi₂(112)", "rev-vdW-DF2": -0.29, "r²SCAN+rVV10": -0.34, "optB88-vdW": -0.22, "RPBE": -0.12}, {"member": "tetragonal WSi₂(112)", "rev-vdW-DF2": -0.37, "r²SCAN+rVV10": -0.46, "optB88-vdW": -0.29, "RPBE": -0.19}]}, {"quantity": "the barrier, as the rise from the reactants to the highest of them, the top and the products, in eV"}]}